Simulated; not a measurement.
{"formula": "CaCN2", "space_group": "R-3m", "property": "phonon spectrum", "method": {"name": "harmonic phonons by finite displacements in r²SCAN", "program": "Our DFT code for the forces and phonopy 4.13 for the interpolation, with our own scripts for the force constants and sums", "known_error": "In our tests of r²SCAN on insulators without moments, the highest optical frequency at Γ, without any longitudinal shift, was typically 1.3% from the measured one (91 crystals) and the entropy at 298 K 1.2% (62), with nine in ten within about 6 and 4%, but one soft polar mode was 30% too low."}, "notes": ["The force constants are from frozen waves at 32 distinct wavevectors, on a superlattice that is at least 22 Å across.", "The LO–TO splitting is from Born charges and ε∞ found by perturbation theory in our DFT code with r²SCAN.", "The optical frequencies at Γ are without the shift of the longitudinal modes.", "The sums over the modes are given whether or not the crystal survives to each temperature, and leave out anharmonicity and thermal expansion.", "An instability between the calculated wavevectors could be missed, as could a weak one to a uniform strain.", "The Debye temperature is that of a Debye spectrum with the same mean frequency, and can lie far from the usual one, which rests on the sound waves.", "The dispersion's lines are in the reciprocal axes of the conventional cell, and run from Γ up to the wave that doubles the primitive cell. A point with * is interpolated, which is least sure for the lowest branches, and can make a real mode imaginary. At ζ = 0 the longitudinal modes have their shift for that direction.", "Wavevectors q are in the reciprocal axes of the conventional cell.", "The remaining notes are on the crystal's structure and ground state.", "The gap in r²SCAN is typically 20 to 30% too narrow, by our tests."], "structure": {"cell": {"a": 3.683, "c": 14.795}, "sites": [["Ca", "3a", 0, 0, 0], ["C", "3b", 0, 0, 0.5], ["N", "6c", 0, 0, 0.417]], "relaxed_in": "r²SCAN", "starting_structure": "a measured one from the Crystallography Open Database"}, "values": {"has_imaginary_modes": false, "highest_frequency_cm-1": 2222, "optical_frequencies_at_gamma_cm-1": [249, 249, 257, 257, 281, 665, 665, 1323, 2070], "highest_longitudinal_frequency_at_gamma_cm-1": 2221, "frequencies_at_zone_boundary_cm-1": {"q = (0, 0, 3/2)": [36, 36, 222, 222, 276, 276, 287, 294, 665, 665, 1320, 2222], "q = (0, 1/2, 1)": [106, 130, 224, 248, 264, 264, 288, 351, 669, 682, 1318, 2049], "q = (1/2, 0, 1/2)": [147, 160, 212, 213, 282, 286, 298, 328, 669, 685, 1319, 2052]}, "dispersion_cm-1": {"(ζ, 0, 0)": {"ζ = 0": [0, 0, 0, 249, 249, 257, 281, 383, 665, 683, 1323, 2070], "ζ = 3/8*": [110, 125, 230, 232, 243, 275, 300, 348, 668, 684, 1320, 2046], "ζ = 3/4*": [105, 143, 202, 218, 259, 273, 280, 341, 667, 677, 1319, 2126], "ζ = 9/8*": [55, 92, 197, 232, 234, 272, 288, 339, 666, 670, 1320, 2188], "ζ = 3/2": [106, 130, 224, 248, 264, 264, 288, 351, 669, 682, 1318, 2049]}, "(ζ, ζ, 0)": {"ζ = 0": [0, 0, 0, 249, 249, 257, 281, 383, 665, 683, 1323, 2070], "ζ = 1/6": [73, 121, 186, 243, 256, 260, 294, 361, 669, 683, 1320, 2050], "ζ = 1/4*": [112, 181, 218, 247, 261, 267, 303, 327, 672, 682, 1319, 2040], "ζ = 1/3": [125, 204, 230, 240, 264, 274, 296, 318, 677, 678, 1318, 2040], "ζ = 1/2": [106, 130, 224, 248, 264, 264, 288, 351, 669, 682, 1318, 2049]}, "(0, 0, ζ)": {"ζ = 0": [0, 0, 0, 249, 249, 257, 257, 402, 665, 665, 1323, 2221], "ζ = 3/8*": [13, 13, 82, 242, 242, 263, 263, 395, 665, 665, 1322, 2222], "ζ = 3/4*": [25, 25, 158, 232, 232, 270, 270, 374, 665, 665, 1321, 2222], "ζ = 9/8*": [33, 33, 225, 225, 230, 274, 274, 338, 665, 665, 1321, 2222], "ζ = 3/2": [36, 36, 222, 222, 276, 276, 287, 294, 665, 665, 1320, 2222]}}, "density_of_states": {"bin_width_cm-1": 200, "percent_of_modes": [19, 48, 0, 17, 0, 0, 8, 0, 0, 0, 8, 0]}, "mean_frequency_cm-1": 550, "mean_frequency_by_element_cm-1": {"Ca": 213, "C": 857, "N": 564}, "debye_temperature_of_the_mean_frequency_K": 1054, "widest_gap_cm-1": 716, "branch_groups": [{"branches": 8, "range_cm-1": [0, 402], "kinetic_energy_percent": {"N": 50, "Ca": 37, "C": 12}}, {"branches": 2, "range_cm-1": [665, 685], "kinetic_energy_percent": {"C": 65, "N": 35}}, {"branches": 1, "range_cm-1": [1317, 1323], "kinetic_energy_percent": {"N": 100}}, {"branches": 1, "range_cm-1": [2039, 2222], "kinetic_energy_percent": {"C": 71, "N": 29}}], "zero_point_energy_meV_per_atom": 102.2, "vibrational_free_energy_meV_per_atom": {"50 K": 102, "100 K": 101, "200 K": 93, "298 K": 78, "600 K": 0, "1000 K": -153}, "vibrational_entropy_J_per_K_mol_atoms": {"50 K": 0.9, "100 K": 4.0, "200 K": 11.5, "298 K": 17.7, "600 K": 30.9, "1000 K": 42.1}, "isochoric_heat_capacity_J_per_K_mol_atoms": {"50 K": 2.2, "100 K": 7.5, "200 K": 13.9, "298 K": 16.9, "600 K": 20.8, "1000 K": 22.9}, "isochoric_specific_heat_at_298_K_J_per_g_K": 0.843, "mean_on_site_force_constant_N_per_m": {"Ca": 124, "C": 873, "N": 493}, "rms_displacement_along_one_axis_at_298_K_Å": {"Ca": 0.098, "C": 0.095, "N": 0.11}, "rms_displacement_along_one_axis_at_0_K_Å": {"Ca": 0.05, "C": 0.059, "N": 0.065}, "rms_displacement_by_axis_at_298_K_Å": {"Ca": {"c": 0.101, "perpendicular to c": 0.096}, "C": {"c": 0.088, "perpendicular to c": 0.098}, "N": {"c": 0.089, "perpendicular to c": 0.119}}}, "measured": ["The measured highest infrared-active phonon that isn't an LO mode is 2031 cm⁻¹, by infrared spectroscopy, on a powder in a KBr pellet (Reckeweg and DiSalvo, Zeitschrift für Naturforschung B, 2008).", "A measured frequency includes anharmonicity, which a harmonic one leaves out, and a mode that the measurement doesn't see can lie higher.", "Measured: heat capacity 83.24 J/(mol K), or 20.81 J/(K·mol of atoms) (298.15 K).", "Measured: heat capacity 83.2 J/(mol K) (F5_1, 298 K).", "Measured: heat capacity 20.81 J/(K·mol of atoms) (298.15 K).", "Measured: highest zone-centre phonon 2031 cm⁻¹ (powder, IR absorption).", "Measured: standard entropy 81.6 J/(mol K) (F5_1, 298 K)."], "ground_state": {"method": "r²SCAN", "program": "our DFT code", "energy_above_hull_meV_per_atom": 0, "magnetic_order": "none"}, "repeats": [{"of": "harmonic phonons", "report": ["VASP repeated the harmonic phonons with r²SCAN, on our DFT code's structure, at all its wavevectors. The Born charges and ε∞ are our DFT code's.", "Stability of the harmonic phonons in r²SCAN: no mode is imaginary at the wavevectors that were calculated, and the interpolation finds none between them, though it can miss a weak instability to a uniform strain.", "At Γ the optical modes are at 249 (×2), 256 (×2), 280, 667 (×2), 1323 and 2074 cm⁻¹. That is without the field of a longitudinal wave, with which the highest is 2225 cm⁻¹. The whole spectrum's top is 2226 cm⁻¹.", "On the zone's boundary, where a wave doubles the cell, the lowest mode at each point is 38 cm⁻¹ at q = (0, 0, 3/2), 107 cm⁻¹ at q = (0, 1/2, 1) and 148 cm⁻¹ at q = (1/2, 0, 1/2). The softest has 57% of its kinetic energy on Ca and 43% on N, and moves the atoms mostly perpendicular to c. Here q is in the reciprocal axes of the conventional cell.", "Branches, with each element's share of their kinetic energy: 8 from 0 to 402 cm⁻¹ (50% N, 37% Ca, 12% C); 2 from 667 to 687 cm⁻¹ (65% C, 35% N); 1 from 1316 to 1325 cm⁻¹ (100% N); 1 from 2043 to 2226 cm⁻¹ (71% C, 29% N). The widest gap between them spans 718 cm⁻¹. The lowest gap runs from 402 to 667 cm⁻¹, and the frequency of its upper edge is 1.66 times that of its lower edge.", "The mean frequency is 550 cm⁻¹. By element it is 212 for Ca, 860 for C and 565 for N. At 298 K the root-mean-square displacement along one axis, averaged over all directions, is 0.097 Å for Ca, 0.094 Å for C and 0.109 Å for N.", "The zero-point energy is 102.3 meV per atom, and the vibrational free energy, with it, is 78 meV per atom at 298 K, 0 at 600 K and −153 at 1000 K. At 298 K the entropy is 17.7 and the heat capacity at constant volume 16.9 J/(K·mol of atoms), which is 68% of 3R. These leave out anharmonicity and thermal expansion.", "For this check both codes moved the atoms by about 0.025 Å, and not the first run's 0.003, so our test by energy that the electrons kept their state is looser. VASP's energy at rest isn't tested, since the codes' energies can't be compared.", "VASP repeated the forces on our DFT code's structure."], "run_times": {"this_calculation": ["Our DFT code, r²SCAN single point, 54 runs: from 4 s (4 atoms, 6×6×6 k-mesh) to 30 s (12 atoms, 72 k-points) on 4 vCPUs, summing to 12 min.", "Our DFT code, r²SCAN single point, 104 runs (24 atoms, 36 k-points): 6 to 21 s each on 16 vCPUs, summing to 19 min.", "phonopy, phonon spectrum and thermal properties from given force constants (4 atoms): 3 s on 4 vCPUs (AMD EPYC)."]}}], "notes_on_the_results": {"notes": ["The zone's boundary is listed only where a wave doubles the cell. The softest mode there has 56% of its kinetic energy on Ca and 44% on N, and moves the atoms mostly perpendicular to c."]}, "run_times": {"this_property": ["Our DFT code, r²SCAN single point, 55 runs: from 5 s (4 atoms, 6×6×6 k-mesh) to 18 s (12 atoms, 72 k-points) on 4 vCPUs (AMD EPYC), summing to 12 min.", "Our DFT code, r²SCAN single point, 104 runs (24 atoms, 36 k-points): 7 to 14 s each on 16 vCPUs, summing to 16 min.", "Our DFT code, r²SCAN DFPT permittivity and Born charges with their ground state (4 atoms, 196 k-points, further k-points of its own for the field's response): 7 s on 4 vCPUs (AMD EPYC).", "phonopy, phonon spectrum and thermal properties from given force constants (4 atoms): 3 s on 4 vCPUs (AMD EPYC).", "phonopy, phonon density of states from given force constants (4 atoms): 2 s on 4 vCPUs (AMD EPYC).", "phonopy, phonon dispersion from given force constants (4 atoms): 1 s on 4 vCPUs (AMD EPYC).", "Together these used 5.2 vCPU-hours."]}}